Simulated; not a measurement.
{"material": "Im-3m Mo(110) on P6/mmm YSi₂(10-11)", "family": "joints between two conductors", "design": {"substrate": "YSi2 P6/mmm", "film": "Mo", "fit": 1}, "method": "One abrupt interface between two stoichiometric slabs in vacuum, at 0 K, with the film strained to the substrate. Indices are on the axes of each space group's standard setting. Each crystal was relaxed beforehand in r²SCAN+rVV10 in VASP. The learned potential PET-MAD ranked its faces and endings, and with D3 chose the arrangement, and but for magnetic metals and some other magnets set the film's thinning and inner displacements and each slab's far face, which DFT holds as they are. r²SCAN+rVV10 in our DFT code (PAW, 480 eV, dipole correction) relaxed up to 6 Å on each side of the interface, and the same atoms of each slab alone, for up to three pairs of endings. The values are those of the pair with the highest work of separation less the cost of its two cuts, which is the potential's less what the bare slabs gain in DFT.", "check_against_measurements": {"summary": "The works were compared with published values for 30 pairs. The 6 pairs of solid elements, whose values rest on estimated surface energies, were 0.27 J/m² off (root mean square), but the 24 of a metal on a carbide, nitride or boride, mostly measured as liquid drops and then raised by 28% (the median by which the solid metals' calculated surface energies exceed their liquids' measured surface tensions), were 1.3 J/m² too high on average, and their differences hardly beat predicting none (1.15 against 1.26 J/m²). The work functions of 41 faces, nearly all of elements, were 0.31 eV off, and 0.11 eV too low on average. Works between other compounds, and the distance, are unchecked. About a fifth of the library was added after this comparison: most of its magnets, ordered alloys and semimetals, every crystal of over 24 atoms, and those with Pr, Nd or a noble gas.", "properties": {"work of separation": {"bar": "missed, with an error in a change of 1.18 J/m², against a bar of 0.45 and 1.44 for predicting no change", "least_change_taken_as_resolved": "1.45 J/m²"}, "contact potential": {"bar": "missed, with an error in a change of 0.41 eV, against a bar of 0.30 and 0.82 for predicting no change", "least_change_taken_as_resolved": "0.45 eV"}}}, "warnings": ["Nothing tests how far the two crystals would react in time, or whether this interface could be grown. Other faces, endings or oxygen contents can give very different values."], "substrate": {"formula": "YSi2", "space_group": "P6/mmm", "lattice_lengths_A": [4.067, 4.067, 3.975], "face": "(10-11)", "cells_in_the_ending": 1, "outer_planes_before_relaxing": "Si, Y at 0.4 Å, Si at 0.9 Å, Si at 2.6 Å", "on_the_relaxed_bare_face": "each element's outermost atom lies at a depth of 0.0 Å for Si and 0.7 Å for Y", "bare_work_function_eV": 4.09}, "film": {"formula": "Mo", "space_group": "Im-3m", "lattice_lengths_A": [3.149, 3.149, 3.149], "face": "(110)", "cells_in_the_ending": 1, "outer_planes_before_relaxing": "Mo, Mo at 2.2 Å", "note": "The lattice lengths are the unstrained crystal's, and the bare levels the strained film's.", "bare_work_function_eV": 4.61}, "fit": "6 cells of Mo(110) on 2 of YSi₂(10-11), with [1-1-1] along [11-2-3], in 43.2 Å² and 66 atoms; the film is strained by +4.3% and −1.6% in the plane and −1.1% along its normal", "values": {"work_of_separation_J_per_m2": 3.69, "shortest_distance_across_A": 2.47, "contact_potential_eV": 0.52}, "standard_errors": {}, "definitions": {"work_of_separation_J_per_m2": "The energy to part the interface into two relaxed slabs, with the film still strained.", "shortest_distance_across_A": "The shortest distance between an atom of the substrate and one of the film.", "contact_potential_eV": "The film's work function less the substrate's, on the bare faces that join."}, "search": ["the learned potential PET-MAD, with D3's dispersion, relaxed 32 placings, and has a work of separation of 3.81 J/m² for this one", "YSi₂ ends, before relaxing and in one cell of its face, in Si, Y at 0.4 Å, Si at 0.9 Å, Si at 2.6 Å"], "other_endings": [], "bonding": "shortest distance across 2.47 Å (Mo–Si, the film's atom first); contacts within 1.17 times their covalent radii and 0.7 Å of both atoms' shortest: Mo–Si 23.2 per nm² at 2.47–2.97 Å, Mo–Y 4.6 per nm² at 2.91–3.06 Å", "structure": {"cell_A": [[-2.033, 5.311, 0.0], [-6.1, -5.311, 0.0], [0.0, 0.0, 38.4]], "symbols": "Si Y Si Si Y Si Si Y Si Si Y Si Si Y Si Si Y Si Si Y Si Si Y Si Si Y Si Si Y Si Mo Mo Mo Mo Mo Mo Mo Mo Mo Mo Mo Mo Mo Mo Mo Mo Mo Mo Mo Mo Mo Mo Mo Mo Mo Mo Mo Mo Mo Mo Mo Mo Mo Mo Mo Mo", "substrate_atoms": 30, "positions_from_the_learned_potential_A": [[-2.03, 3.54, 7.01], [-6.11, -3.92, 7.72], [-6.1, -0.86, 7.83], [-2.03, 0.49, 9.78], [-2.03, 3.59, 10.2], [-6.1, -3.99, 10.63], [-6.1, -2.4, 12.37], [-2.03, 0.64, 12.81], [-2.03, 3.68, 13.25], [-0.11, -0.08, 15.03], [-6.09, -2.36, 15.43], [-2.05, 0.92, 16.1], [-2.05, 2.0, 18.39], [-4.13, -0.15, 17.91], [-6.05, -2.28, 18.65], [-4.07, -1.77, 7.01], [-4.07, 1.39, 7.72], [-2.03, -0.86, 7.83], [-6.1, 0.49, 9.78], [-4.06, -1.72, 10.2], [-4.06, 1.32, 10.63], [-4.07, 2.91, 12.37], [-6.1, 0.64, 12.81], [-4.07, -1.63, 13.25], [-3.97, -0.03, 14.98], [-4.1, 2.98, 15.44], [-6.1, 0.64, 15.76], [-4.11, -3.22, 17.58], [-1.99, 5.16, 17.92], [-4.17, 3.03, 18.54], [-4.32, 0.25, 31.39], [-5.17, -1.08, 29.32], [-4.32, 0.25, 27.1], [-5.17, -1.08, 24.91], [-4.35, 0.29, 22.72], [-5.2, -1.02, 20.61], [-3.31, -2.4, 31.39], [-6.19, 1.58, 29.32], [-3.31, -2.4, 27.1], [-6.19, 1.58, 24.92], [-3.3, -2.42, 22.67], [-6.18, 1.61, 20.29], [-2.63, 2.91, 31.39], [-3.48, 1.58, 29.32], [-2.63, 2.91, 27.1], [-3.49, 1.58, 24.93], [-2.62, 2.91, 22.73], [-3.44, 1.56, 20.56], [-6.02, -2.4, 31.39], [-0.77, 1.58, 29.32], [-6.02, -2.4, 27.1], [-0.76, 1.58, 24.93], [-5.98, -2.42, 22.71], [-0.75, 1.53, 20.59], [-1.61, 0.25, 31.39], [-2.46, -1.08, 29.32], [-1.61, 0.25, 27.1], [-2.47, -1.08, 24.91], [-1.62, 0.26, 22.77], [-2.48, -1.03, 20.63], [-7.04, 0.25, 31.39], [-1.78, 4.24, 29.32], [-7.03, 0.25, 27.1], [-1.77, 4.23, 24.92], [-7.04, 0.27, 22.69], [-1.8, 4.17, 20.64]], "relaxed_positions_A": [[-2.03, 3.54, 7.01], [-6.11, -3.92, 7.72], [-6.1, -0.86, 7.83], [-2.03, 0.49, 9.78], [-2.03, 3.59, 10.2], [-6.1, -3.99, 10.63], [-6.1, -2.4, 12.37], [-2.03, 0.64, 12.81], [-2.03, 3.68, 13.25], [-0.14, -0.14, 15.06], [-6.08, -2.41, 15.41], [-2.07, 0.87, 16.08], [-2.05, 1.92, 18.41], [-4.14, -0.2, 17.9], [-6.06, -2.29, 18.69], [-4.07, -1.77, 7.01], [-4.07, 1.39, 7.72], [-2.03, -0.86, 7.83], [-6.1, 0.49, 9.78], [-4.06, -1.72, 10.2], [-4.06, 1.32, 10.63], [-4.07, 2.91, 12.37], [-6.1, 0.64, 12.81], [-4.07, -1.63, 13.25], [-3.97, -0.09, 15.01], [-4.12, 2.92, 15.41], [-6.12, 0.59, 15.76], [-4.13, -3.3, 17.61], [-2.04, 5.11, 17.92], [-4.19, 2.95, 18.57], [-4.29, 0.25, 31.45], [-5.13, -1.08, 29.38], [-4.29, 0.25, 27.16], [-5.14, -1.07, 24.96], [-4.31, 0.27, 22.77], [-5.17, -1.07, 20.65], [-3.27, -2.4, 31.45], [-6.15, 1.58, 29.38], [-3.27, -2.4, 27.16], [-6.15, 1.58, 24.95], [-3.28, -2.41, 22.74], [-6.16, 1.6, 20.34], [-2.59, 2.91, 31.45], [-3.44, 1.58, 29.38], [-2.59, 2.91, 27.16], [-3.45, 1.58, 24.96], [-2.59, 2.9, 22.78], [-3.43, 1.55, 20.61], [-5.98, -2.4, 31.45], [-0.73, 1.58, 29.38], [-5.98, -2.4, 27.16], [-0.73, 1.57, 24.96], [-5.96, -2.42, 22.77], [-0.73, 1.53, 20.64], [-1.58, 0.25, 31.45], [-2.42, -1.08, 29.38], [-1.58, 0.25, 27.16], [-2.43, -1.08, 24.95], [-1.58, 0.25, 22.81], [-2.42, -1.04, 20.64], [-7.0, 0.25, 31.45], [-1.75, 4.23, 29.38], [-7.0, 0.25, 27.16], [-1.74, 4.23, 24.96], [-7.01, 0.26, 22.74], [-1.76, 4.19, 20.67]], "largest_force_eV_per_A": 0.043}, "run_times": ["structure search with the learned potential PET-MAD and D3 (66 atoms): 87 s on 16 vCPUs (AMD EPYC).", "r²SCAN+rVV10 relaxation of a slab in our DFT code, 3 runs (30 to 66 atoms): 42 to 196 s each on 16 vCPUs (Intel Xeon).", "r²SCAN+rVV10 single point of a slab in our DFT code, 3 runs (30 to 66 atoms): 29 to 112 s each on 16 vCPUs (Intel Xeon)."]}